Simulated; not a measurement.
{"formula": "AuSeO3", "space_group": "P-1", "property": "point defect", "of": {"defect": "interstitial H"}, "method": {"name": "r²SCAN+rVV10 supercell at one k-point, searched from several starting structures in PBEsol, corrected for its size, and set against HSE06's band edges", "program": "VASP 6.6.1, with our DFT code for the band edges and the permittivity, and pydefect 0.10.1 for the correction"}, "notes": ["Charges from +1 to −3 were calculated, in a supercell of 60 atoms whose images lie 9.7 Å apart. There, at one mean-value k-point, away from Γ, VASP relaxed 21 defect structures with PBEsol, and then, with r²SCAN+rVV10, the best at each charge that the defect held. A relaxation stops, often at its first step in the second functional, once it is predicted to gain under 4 meV more in the first or 8 meV in the second, and that gain is counted. One that runs out of steps may have up to 50 meV left. The size correction (after Kumagai and Oba) uses a static permittivity of 4.7 to 10.0 by axis.", "Only its likeliest places were calculated, so a lower one may have been missed. Only the nearest neighbours are listed, so longer bonds may be left out.", "The remaining notes are on the crystal's structure and ground state.", "In our tests on compounds of Rh, Ir, Pd, Pt or Au with oxygen or a halogen, the gap in r²SCAN+rVV10 was typically 30 to 50% narrower than HSE06's, which may itself be too wide.", "With spin–orbit coupling a gap in r²SCAN+rVV10 is usually too narrow, so it needn't be nearer the real one than the gap without."], "caution": "Some of these results are doubtful; see the notes after them.", "values": {"stable_charges": null, "transition_levels": null, "formation_energy_with_fermi_level_at_valence_band_top_eV": null, "formation_energy_with_fermi_level_in_mid_gap_eV": null}, "structure": {"cell": {"a": 4.481, "b": 4.754, "c": 7.35, "alpha": 80.81, "beta": 79.92, "gamma": 87.64}, "sites": [["Au", "1a", 0, 0, 0], ["Au", "1b", 0, 0, 0.5], ["Se", "2i", 0.4573, 0.6063, 0.2477], ["O", "2i", 0.1781, 0.6284, 0.1081], ["O", "2i", 0.265, 0.663, 0.4571], ["O", "2i", 0.3893, 0.0554, 0.8208]], "relaxed_in": "r²SCAN+rVV10", "starting_structure": "a calculated one from the Alexandria database"}, "ground_state": {"method": "r²SCAN+rVV10", "program": "our DFT code", "energy_above_hull_meV_per_atom": 33, "magnetic_order": "none"}, "notes_on_the_results": {"notes": ["The band edges are HSE06's, by our DFT code, 2.3 eV apart. Aligned by the mean electrostatic potential, HSE06's valence-band top lies 0.50 eV below r²SCAN+rVV10's, and its conduction-band bottom 0.45 eV above r²SCAN+rVV10's, whose gap is 1.33 eV with the supercell's settings. These values leave out spin–orbit coupling, which narrows the ground state's gap by 0.14 eV. Unless it is said below, a deep level stays put while those edges move, so its depth changes by that edge's shift.", "The defect's levels aren't settled, since at a charge of −3 a run didn't finish or didn't settle.", "The study goes on without counting those runs of the defect, so none of the numbers below is settled. As the Fermi level rises through the gap, the defect's charge goes from +1 to −1, then −2. (+1/−1) lies 1.41 eV above the valence-band top and 0.87 eV below the conduction-band bottom. It takes more than one electron at once (negative U), and there the charge 0 lies 0.25 eV higher. (−1/−2) lies 2.13 eV above the valence-band top and 0.16 eV below the conduction-band bottom. A missing state could only deepen the donor level.", "At a charge of +1, it has 1 O at 1.08 Å. At a charge of −1, it has 1 O at 1.04 Å, and one O atom has moved 0.9 Å away from it. At a charge of −2, with one unpaired electron and 53% of the atoms' spin on one Au, it has 1 O at 1.03 Å, and one O atom has moved 0.9 Å away from it.", "Formation energy, not settled: 0.96 eV with the Fermi level in mid-gap (−0.18 eV at the valence-band top and 0.20 eV at the conduction-band bottom), with a chemical potential, counted from the element at 0 K, of −1.45 eV for H, in equilibrium with elemental Au, solid Au₂O₃ from the Materials Project, solid Au₂(Se₂O₅)(SeO₃)₂ from the Materials Project and solid (H₃O)(H₅O₂)(SeO₄)·5H₂O (structure by analogy). By these energies the crystal can't form from O₂ at 1000 K and 1 bar (−1.10 eV for O), so, of the growths that its competing phases allow, the one that needs the least of that gas is taken, whether or not it is the best. Steam and other gaseous compounds are counted only as solids at 0 K, so in a crystal that hydrogen reduces easily the true energy is higher. Where the energy is below zero, the defect would form until it had moved the Fermi level. These energies put the crystal 33 meV per atom above its competing phases of other formulas, so it is taken as level with them, which narrows the chemical potentials' range or fixes them. From H₂ gas at 1000 K and 1 bar, whatever else that would form, H⁺ costs −0.93 eV with the Fermi level at the valence-band top.", "At a charge of −1 the defect can capture a hole from the valence-band top, which frees 1.16 eV. Its luminescence isn't settled, since its levels aren't, so these numbers are only for information. The atoms then move, by 7.5 amu^½ Å in mass-weighted distance, and give 0.43 eV to phonons, so the emission peaks at 0.72 eV. Of that relaxation, 0.11 eV is the correction for the cell's size, mostly for the ions' polarisation beyond it. The motion and its forces are only those within the cell. By the forces that set off that motion, the phonons' mean energy is 92 meV, and so the Huang–Rhys factor is 4.7. That makes the band 0.47 eV wide at half its height in the cold, and 0.49 eV at 300 K. The two states' parabolas cross 0.30 eV up, which is the classical barrier to capture without light. Any error in HSE06's gap passes into these energies. This capture is at the level (0/−1), 1.16 eV above the valence-band top and 1.13 eV below the conduction-band bottom. That isn't among the levels above, since the state at a charge of 0 misses being stable by 0.25 eV where it comes nearest. In that state, with one unpaired electron and 75% of the atoms' spin on two Au and one O, it has 1 O at 1.00 Å, and 5 O atoms have moved 0.7 to 0.9 Å off their sites.", "At a charge of −3 at least one starting structure didn't settle, or rearranged the whole cell, and is left out. That near the conduction-band bottom, and at so high a charge, (−1/−2) may not lie in the gap at all, given the error of the correction for the cell's size.", "The remaining notes are on the crystal's structure and ground state.", "The crystal's relaxation moved far from the starting structure.", "Learned potentials relaxed some other structures of this formula and put them higher, and DFT didn't calculate them, so one may still be lower."], "on_the_method": {"known_error": "This sort of defect wasn't checked systematically, but donors' levels deeper than 0.1 eV were 0.4 eV from measured ones on average, and anion vacancies' 0.6 eV; formation energies were 0.5 eV off for Schottky and Frenkel pairs, nearly all in halides, and a like calculation of neutral oxygen vacancies was 0.8 eV off."}}, "run_times": {"this_property": ["Our DFT code, r²SCAN single point (10 atoms, 72 k-points): 12 s on 4 vCPUs (AMD EPYC).", "Our DFT code, r²SCAN single point (10 atoms, 280 k-points): 10 s on 16 vCPUs (AMD EPYC).", "Our DFT code, r²SCAN single point with band energies (10 atoms, 72 k-points, bands at 239 k-points): 7 s on 16 vCPUs (AMD EPYC).", "Our DFT code, r²SCAN single point with band energies (10 atoms, 72 k-points, bands at 67 k-points): 24 s on 4 vCPUs (AMD EPYC).", "Our DFT code, HSE06 single point with band energies (10 atoms, 108 k-points, bands at 6 k-points): 2.3 min on 16 vCPUs (AMD EPYC).", "Our DFT code, r²SCAN single point with band energies (10 atoms, 126 k-points, bands at 4 k-points): 14 s on 4 vCPUs (AMD EPYC).", "Our DFT code, r²SCAN DFPT Γ-point phonons, permittivity and Born charges with their ground state (10 atoms, 168 k-points, further k-points of its own for the field's response): 67 s on 16 vCPUs (AMD EPYC).", "pydefect, finite-size charge corrections, 24 runs: 2 to 4 s each on 4 vCPUs, summing to 55 s.", "Its runs, timed or not, include those on the perfect crystal, and any on an element, but not those behind its hull of competing phases."]}}